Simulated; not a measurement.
{"formula": "Cs3Hg2MnCl9", "space_group": "R-3m", "property": "effective masses", "method": {"name": "r²SCAN+U+rVV10 without spin–orbit coupling or phonons, as the bare bands' conductivity masses, averaged over each edge's carriers at 300 K", "program": "The DFT code and BoltzTraP2 26.3.1", "known_error": "We have no test on magnets, whose masses depend strongly on the functional and the U."}, "notes": ["A carrier's mass is the harmonic mean over directions.", "The distance to the next band is the least at one k-point, among the states within 0.1 eV of the edge.", "The masses are averaged over magnetic domains.", "The moments are held in their order, which a real crystal may have lost at 300 K. Another order, even of nearly the same energy, can halve or double a heavy mass.", "These masses can depend strongly on the U, and with the same U two codes differed by a quarter in one of our tests. Real carriers in such a crystal may hop as small polarons, which are left out.", "The remaining notes are on the crystal's structure and ground state.", "In our tests on five chlorides and bromides, the gap in r²SCAN with a U was up to 1.5 eV too narrow.", "r²SCAN+U+rVV10 can choose the wrong magnetic order, or give one to a crystal that really has none."], "caution": "The crystal's structure or ground state is in some doubt; see the notes after the results.", "values": {"electron_mass_mₑ": 0.41, "electron_masses_by_direction_mₑ": {"in the ab plane": 0.3, "along c": 1.6}, "electron_density_of_states_mass_mₑ": 0.48, "effective_density_of_conduction_states_at_300_K_per_cm3": 8.4e+18, "distance_to_the_next_conduction_band_of_its_spin_eV": 1.16, "hole_mass_mₑ": 2.5, "hole_masses_by_direction_mₑ": {"in the ab plane": 1.9, "along c": 6.6}, "hole_density_of_states_mass_mₑ": 3.4, "effective_density_of_valence_states_at_300_K_per_cm3": 1.6e+20, "distance_to_the_next_valence_band_of_its_spin_eV": 0.05}, "structure": {"cell": {"a": 7.347, "c": 28.275}, "sites": [["Cs", "3a", 0, 0, 0], ["Cs", "6c", 0, 0, 0.2212], ["Hg", "6c", 0, 0, 0.3873], ["Mn", "3b", 0, 0, 0.5], ["Cl", "9e", 0.5, 0, 0], ["Cl", "18h", 0.1631, 0.8369, 0.5529]], "relaxed_in": "r²SCAN+U+rVV10 (U = 1.7 eV on Mn)", "starting_structure": "a calculated one, made by putting other elements into a structure from the Materials Project or the Crystallography Open Database and relaxing it with the learned potential PET-OMat"}, "ground_state": {"method": "r²SCAN+U+rVV10", "program": "dft", "energy_above_hull_meV_per_atom": 13, "magnetic_order": "antiferromagnetic", "kind_of_order_is_decided_in_this_method": false}, "notes_on_the_results": {"notes": ["The magnetic cell is twice as large as the crystal's primitive cell. That folds the bands, so the next band can be the same one, brought from another wavevector.", "The remaining notes are on the crystal's structure and ground state.", "The magnetic order is undecided, since the lowest states are too close to rank with confidence. The spins lie 7.3 Å or more apart and hardly couple, so they would be paramagnetic at all but the lowest temperatures."]}, "run_times": {"this_property": ["r²SCAN+U+rVV10 single point with band energies, 6 runs (30 atoms, 64 k-points, spin-polarised): from 1.9 min (bands at 23 k-points) to 6.5 min (bands at 320 k-points) on 16 vCPUs (Intel Xeon), summing to 29 min.", "BoltzTraP2, band interpolation and Boltzmann transport (30 atoms, 12 bands, 515 irreducible k-points): 17 s on 4 vCPUs (AMD EPYC).", "Together these used 7.8 vCPU-hours."]}}